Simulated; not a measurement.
{"formula": "TiRuP", "space_group": "P-62m", "property": "vacancy", "of": {"defect": "Ru vacancy", "charge": 0}, "method": {"name": "r²SCAN supercell, relaxed in a fixed cell", "program": "dft", "known_error": "In 25 pure metals the vacancy's energy was 0.3 eV from the measured one on average and up to 1.1 eV off; no alloy or metallic compound was checked, and of magnetic compounds only two oxides, whose O vacancies were 0.3 and 0.9 eV too high."}, "notes": ["It is in a supercell of 54 atoms that repeats every 9.6 Å.", "In the compound the chemical potential of Ru is at most its element's, and wherever it is lower, the vacancy costs less by as much.", "The remaining notes are on the crystal's structure and ground state.", "A real form can lie above another if it is made at high pressure or temperature. DFT can also misrank two forms, as r²SCAN puts rutile above anatase, and hcp Co above bcc."], "caution": "The crystal's structure or ground state is in some doubt; see the notes after the results.", "values": {"formation_energy_with_its_atom_put_in_its_element_eV": 1.18, "the_same_with_no_atom_moved_eV": 1.6, "element_as": "hcp Ru (space group P6_3/mmc)", "change_of_net_moment_muB": 0.0}, "structure": {"cell": {"a": 6.223, "c": 3.663}, "sites": [["Ti", "3f", 0.4173, 0, 0], ["Ru", "3g", 0.7489, 0, 0.5], ["P", "1a", 0, 0, 0], ["P", "2d", "1/3", "2/3", 0.5]], "relaxed_in": "r²SCAN", "starting_structure": "a calculated one from the Materials Project"}, "ground_state": {"method": "r²SCAN", "program": "dft", "energy_above_hull_meV_per_atom": 12, "magnetic_order": "none"}, "notes_on_the_results": {"notes": ["Relaxing moves the nearest atoms: 4 P by under 0.01 Å; 2 Ru by 0.02 Å inwards; 2 Ti by 0.07 Å inwards.", "A learned potential (PET-OMat) gave DFT its first guess, and found no other low minimum by pushing the atoms around this vacancy.", "The remaining notes are on the crystal's structure and ground state.", "The crystal lies 12 meV per atom above another structure of this formula, one built by analogy with a form of TiFeP, in space group Pnma."]}, "run_times": {"this_property": ["The learned potential PET-OMat, relaxations of a supercell with a vacancy (53 atoms, 1 defect position): 35 s on 16 vCPUs (AMD EPYC).", "r²SCAN relaxation in a fixed cell, 2 runs (3×3×3 k-mesh, 6 steps): 41 s (53 atoms) and 46 s (54 atoms) on 16 vCPUs (AMD EPYC).", "r²SCAN single point, 4 runs (53 atoms): from 29 s (3×3×3 k-mesh) to 2.5 min (243 k-points) on 16 vCPUs (AMD EPYC), summing to 5.3 min.", "r²SCAN single point, 2 runs (9 atoms): 9 s (162 k-points) and 23 s (1,458 k-points) on 4 vCPUs (AMD EPYC).", "Together these used 2.0 vCPU-hours.", "Its runs, timed or not, include those on the perfect crystal, but not any shared ones behind its element's energy."]}}